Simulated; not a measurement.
{"formula": "IrGeP", "space_group": "Pmn2_1", "property": "Seebeck coefficient against doping and temperature", "of": {"carriers": "holes"}, "method": {"name": "Boltzmann equation at a constant relaxation time, on r²SCAN's bands with spin–orbit coupling", "program": "The DFT code and BoltzTraP2 26.3.1", "known_error": "In our tests on six undoped semimetals at 300 K, it had the wrong sign in four, and missed the measured coefficients by 9 to 177 μV/K. In later tests with the DFT code on ScAs and WSi₂, whose bands overlap by over 1 eV, it had the right signs, and missed their small coefficients by up to 7 μV/K. In our tests on 18 doped crystals with gaps under 1 eV in r²SCAN, it missed 76 measured coefficients by 24 μV/K in the median, and nine in ten by under 100."}, "notes": ["BoltzTraP2 interpolated the bands from 442 k-points that symmetry leaves distinct, and misses further points near the edges by about 2 meV.", "The undoped values hang on the gap, and the coefficient above all on the assumption that electrons and holes have the same relaxation time.", "Each mass is that of one parabolic band with as many holes and the same conductivity or Seebeck coefficient. Those are of the holes alone, and count the undoped crystal's own among them.", "The values without an axis are for grains of all orientations side by side.", "While one sign of carrier conducts, the coefficient depends on how the relaxation time changes with energy, and not on its length. The second set of values has scattering in proportion to the density of states, which in doped crystals missed measurements by more, nearly always falling short, and sometimes had the wrong sign.", "Doping only moves the Fermi level in the static crystal's bands, which is crude at 10²¹ per cm³. Phonon drag and polarons are left out, and whether the crystal can be so doped or so heated isn't calculated."], "caution": "Some of these results are doubtful; see the notes after them.", "structure": {"cell": {"a": 2.904, "b": 5.388, "c": 6.101}, "sites": [["Ir", "2a", 0, 0.2265, 0], ["Ge", "2a", 0, 0.4099, 0.3724], ["P", "2a", 0, 0.0816, 0.6323]], "relaxed_in": "r²SCAN", "starting_structure": "a calculated one from the Alexandria database"}, "values": {"net_doping_per_cm3": [1e+18, 1e+19, 1e+20, 1e+21], "seebeck_coefficient_microvolt_per_K": {"300 K": [256, 177, 116, 71], "600 K": [118, 207, 226, 129], "900 K": [96, 121, 242, 170]}, "seebeck_coefficient_with_scattering_by_density_of_states_microvolt_per_K": {"300 K": [221, 77, -4, 8], "600 K": [137, 129, 42, 15], "900 K": [77, 81, 81, 31]}, "seebeck_coefficient_by_axis_microvolt_per_K": {"a": {"300 K": [249, 174, 109, 71], "600 K": [70, 171, 217, 128], "900 K": [33, 61, 216, 170]}, "b": {"300 K": [130, 172, 116, 74], "600 K": [-112, 22, 219, 134], "900 K": [-104, -79, 138, 172]}, "c": {"300 K": [308, 180, 119, 70], "600 K": [305, 310, 231, 128], "900 K": [290, 297, 292, 170]}}, "conductivity_over_relaxation_time_1e18_per_ohm_m_s": {"300 K": [0.15, 1.1, 7.9, 53], "600 K": [1.2, 1.4, 6.8, 50], "900 K": [4.2, 4.3, 7.0, 46]}, "conductivity_over_relaxation_time_by_axis_1e18_per_ohm_m_s": {"a": {"300 K": [0.11, 0.77, 5.3, 34], "600 K": [0.86, 1.0, 4.5, 32], "900 K": [3.1, 3.2, 4.7, 29]}, "b": {"300 K": [0.096, 0.56, 4.2, 28], "600 K": [1.1, 1.1, 3.6, 27], "900 K": [4.1, 4.0, 4.5, 25]}, "c": {"300 K": [0.25, 1.8, 14, 98], "600 K": [1.5, 2.2, 12, 91], "900 K": [5.2, 5.7, 12, 83]}}, "undoped_seebeck_coefficient_microvolt_per_K": {"300 K": 135, "600 K": 105, "900 K": 93}, "undoped_seebeck_coefficient_with_scattering_by_density_of_states_microvolt_per_K": {"300 K": 261, "600 K": 137, "900 K": 76}, "undoped_seebeck_coefficient_by_axis_microvolt_per_K": {"a": {"300 K": 111, "600 K": 56, "900 K": 30}, "b": {"300 K": -139, "600 K": -126, "900 K": -107}, "c": {"300 K": 330, "600 K": 302, "900 K": 290}}, "undoped_conductivity_over_relaxation_time_1e18_per_ohm_m_s": {"300 K": 0.088, "600 K": 1.1, "900 K": 4.2}, "undoped_conductivity_over_relaxation_time_by_axis_1e18_per_ohm_m_s": {"a": {"300 K": 0.065, "600 K": 0.85, "900 K": 3.1}, "b": {"300 K": 0.079, "600 K": 1.1, "900 K": 4.1}, "c": {"300 K": 0.12, "600 K": 1.5, "900 K": 5.2}}, "undoped_carriers_of_each_sign_per_cm3": {"300 K": 5.5e+17, "600 K": 9.8e+18, "900 K": 4.4e+19}, "fermi_level_below_the_valence_band_top_eV": {"300 K": [-0.02, 0.05, 0.16, 0.31], "600 K": [-0.03, 0.0, 0.11, 0.29], "900 K": [-0.04, -0.03, 0.04, 0.25]}, "conductivity_mass_in_electron_masses": {"300 K": [0.24, 0.27, 0.36, 0.53], "600 K": [0.36, 0.37, 0.42, 0.57], "900 K": [0.49, 0.49, 0.51, 0.62]}, "seebeck_mass_in_electron_masses": {"300 K": [0.29, 0.37, 0.93, 2.4], "600 K": [0.87, 0.91, 1.3, 2.5], "900 K": [1.7, 1.7, 1.8, 2.5]}, "highest_power_factor_over_relaxation_time_1e10_W_per_m_K2_s": {"300 K": 27, "600 K": 82, "900 K": 130}, "doping_at_that_power_factor_per_cm3": {"300 K": 1e+21, "600 K": 1e+21, "900 K": 1e+21}, "seebeck_coefficient_at_that_power_factor_microvolt_per_K": {"300 K": 71, "600 K": 129, "900 K": 170}, "with_a_coefficient_of_at_least_100_microvolt_per_K": {"highest_power_factor_over_relaxation_time_1e10_W_per_m_K2_s": {"300 K": 18}, "doping_at_that_power_factor_per_cm3": {"300 K": 3e+20}, "seebeck_coefficient_at_that_power_factor_microvolt_per_K": {"300 K": 100}}, "gap_of_these_bands_eV": 0.15}, "ground_state": {"method": "r²SCAN", "program": "dft", "energy_above_hull_meV_per_atom": 10, "magnetic_order": "none"}, "notes_on_the_results": {"notes": ["The undoped crystal's own electrons and holes change the coefficient by 10 μV/K or more up to 10¹⁸ per cm³ at 300 K, up to 10¹⁹ at 600 K and up to 10²⁰ at 900 K, and the second set's often at heavier doping and lower temperature too. Those values hang on the gap, and on giving electrons and holes the same relaxation time. r²SCAN usually makes a gap too narrow. HSE06 gives these bands a gap of 0.45 eV.", "The bands have a gap of 0.15 eV, against a gap of 0.17 eV without spin–orbit coupling. A narrow gap or an overlap can change much with the method, and these results with it.", "Within 0.3 eV of their top, the valence bands have maxima at the zone-boundary point k = (0.5, 0, 0.5) (one valley), at the zone-boundary point k = (0.5, 0, 0.5) (one valley, 0.10 eV lower), at the zone-boundary point k = (0.5, 0.5, 0.5) (one valley, 0.13 eV lower), at the zone-boundary point k = (0.5, 0.5, 0.5) (one valley, 0.17 eV lower) and further off at other points. Here k is in the reciprocal axes of the conventional cell. Valleys with a barrier of under 15 meV between them count as one.", "The highest power factor is sought among the dopings of 10¹⁷ to 10²¹ per cm³ that give the coefficient the carriers' own sign, and leave the Fermi level within 0.5 eV of the gap. At 300, 600 and 900 K it is still rising at one of those limits. At 300 K its coefficient is under 100 μV/K in size, so the carriers' own conduction of heat would leave a poor thermoelectric.", "The remaining notes are on the crystal's structure and ground state.", "In r²SCAN, a gap as narrow as this crystal's is often half the real one, or less."]}, "run_times": {"this_property": ["r²SCAN+SOC single point with band energies, 3 runs (6 atoms, 200 k-points): from 9 s (bands at 156 k-points) to 24 s (bands at 233 k-points) on 16 vCPUs, summing to 50 s.", "r²SCAN+SOC single point with band energies (6 atoms, 200 k-points, bands at 9 k-points): 35 s on 4 vCPUs (Intel Xeon).", "BoltzTraP2, band interpolation and Boltzmann transport (6 atoms, 10 bands, 442 irreducible k-points): 33 s on 4 vCPUs (AMD EPYC).", "BoltzTraP2, band interpolation and search for valleys (6 atoms, 10 bands, 442 irreducible k-points): 27 s on 4 vCPUs (AMD EPYC).", "Together these used 20 vCPU-minutes."]}}